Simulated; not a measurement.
{"formula": "Sr2Ir5Si4", "space_group": "Fmmm", "property": "optical response and colour of a metal", "method": {"name": "r²SCAN", "program": "dft", "known_error": "In our tests on 21 metals, its reflectance near 633 nm missed the measured one by 4 percentage points in the median, but by 19 to 28 in copper, TiN and AuAl₂, and in an earlier test by 38 in VN."}, "notes": ["The spectrum is that of independent particles, without local fields or spin–orbit coupling. The free electrons' damping isn't calculated, but taken as 0.1 eV. The transitions between bands are smeared by 0.1 eV, and their lifetimes, which would smooth peaks and dips, are left out.", "A reflectance is a flat surface's at normal incidence, and the colour is that of its mirror reflection in daylight. They and ε are means over polarisations. The film is free-standing and has that mean ε, and the sunlight is AM1.5G. The sphere is far smaller than the wavelength, and a value for a range is a mean over photon energy.", "The lowest plasmon is taken as the first energy at which ε₁ rises through zero with an ε₂ under 2, or under 5 if that zero is sharp. The strongest peak of energy loss can lie far higher. Over 8 eV ε₁ often grazes zero, so the plasmon can be many eV wide, and another zero could have counted. Its energy hasn't been tested against measurement."], "structure": {"cell": {"a": 5.703, "b": 10.063, "c": 13.8}, "sites": [["Sr", "8i", 0, 0, 0.3716], ["Ir", "4a", 0, 0, 0], ["Ir", "8e", 0.25, 0.25, 0], ["Ir", "8f", 0.25, 0.25, 0.25], ["Si", "16m", 0, 0.1634, 0.1275]], "relaxed_in": "r²SCAN", "starting_structure": "a calculated one from the Alexandria database"}, "values": {"unscreened_plasma_energy_of_free_electrons_eV": 4.16, "least_unscreened_plasma_energy_over_polarisations_eV": 2.05, "polarisation_of_plasmon_and_onset": "along c", "lowest_plasmon_eV": 17.4, "interband_onset_eV": null, "reflectance_percent": {"450 nm": 46, "550 nm": 48, "633 nm": 55, "650 nm": 55}, "permittivity_at_633_nm": {"ε1": -1.7, "ε2": 13}, "interband_ε2": {"0.5 eV": 45, "0.75 eV": 27, "1 eV": 20, "1.25 eV": 18, "1.5 eV": 16, "2 eV": 12, "3 eV": 8.7, "5 eV": 6.2}, "plasmonic_quality_−ε1/ε2_at_633_nm": 0.13, "colour_CIELAB": {"L*": 75, "a*": 5, "b*": 4, "C*": 6}, "sunlight_absorbed_by_an_opaque_piece_percent": 46, "daylight_through_a_10_nm_film_percent": 38, "width_of_hyperbolic_range_eV": 0.0, "absorption_of_a_small_sphere_in_water_um2_per_um3": {"400 to 700 nm": 20, "700 to 1350 nm": 5.0}, "mean_interband_ε2_from_800_to_2500_nm": 23}, "ground_state": {"method": "r²SCAN", "program": "dft", "energy_above_hull_meV_per_atom": 49, "magnetic_order": "none"}, "notes_on_the_results": {"notes": ["The free electrons' plasma energy is 4.16 eV (3.0 along a, 2.1 along b and 6.2 along c). The plasmon is given for light polarised along c, where the crystal conducts best. That polarisation's ε₁ first rises through zero at 3.28 eV, but with an ε₂ of 5.2 that is too damped to count as a plasmon. The lowest zero that is sharp, or has little loss, is the plasmon at 17.40 eV.", "For light polarised along c, the ε₂ of the transitions between bands is already over 1 at 0.3 eV, the lowest energy that is looked at, so no onset is given. A clear window, in which it stays under 1 just above the plasmon, is looked for only where the plasmon lies under 5 eV.", "At 633 nm, by axis, ε is 5.1 + 13i along a, 3.4 + 16i along b and −14 + 9.6i along c. Depending on the polarisation, it reflects 41% along a, 47% along b and 75% along c, a contrast of 34 points.", "The absorption of a small sphere of it in water has no strong, clear peak between 0.5 and 5 eV, but rises to 46 μm² per μm³ by 5 eV. The sphere's plasmon needs ε₁ near −3.5 and a small ε₂.", "From 0.39 eV to 3.27 eV, ε₁ is negative for one polarisation and positive for another, and that is the widest of several such stretches. But to count as hyperbolic it has to be larger in size than ε₂ in both, and no such range is 0.05 eV wide. Within that stretch it comes nearest at 1.08 eV, where ε is 2.0 + 22i along a, 14 + 14i along b and −42 + 23i along c."]}, "run_times": {"this_property": ["r²SCAN single point with independent-particle optics (11 atoms, 384 k-points, 192-point k-mesh for the optics, 157 bands, k·p interpolation between the k-points): 2.5 min on 4 vCPUs (AMD EPYC)."]}}